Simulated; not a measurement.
{"formula": "LiGaBr3", "space_group": "P2_1/m", "property": "orbital make-up of the electronic states", "method": {"name": "r²SCAN+rVV10, with Löwdin's projections of the states", "program": "our DFT code", "known_error": "In our tests on 61 crystals, our DFT code and VASP agreed within 0.05 eV on a centre and 1 point on a share nine times in ten, but another choice of orbitals often changes a share by 10 to 60% of itself, and typically moves a centre by 0.1 eV, or by 0.3 for an early metal's d and 0.7 for a metal's p."}, "notes": ["Our DFT code projects the states on free atoms' orbitals, made orthogonal by Löwdin's method, and our own script averages over energy, so counts and shares are approximate.", "A shell's centre is the mean energy of the middle 80% of its filled states, over all its element's atoms, and its marks are the means around their 10% and 90% points. Its count includes its share of the bonds, so a formally empty shell has one too.", "Energies are from the valence-band top, and states are counted down to −17 eV. A shell may have gaps between its marks, so its centre is a mean and needn't be a level. Weight in a distant band can pull a mark far out, and the centre too.", "The shares of the highest filled and the lowest empty state are means over any states that are degenerate with them. Those within 0.3 eV can differ, since a flatter band nearby can outweigh that state.", "The rest of the states lies in shells that aren't named, such as most elements' outer s, or in no orbital, as between the atoms. Most metals' empty p shells aren't projected on, so their neighbours' counts and shares take in part of that weight.", "These states are calculated without spin–orbit coupling, which would split Br 4p.", "The remaining notes are on the crystal's structure and ground state.", "The gap of a halide in r²SCAN+rVV10 is typically 25 to 35% too narrow, by our tests."], "values": {"filled_shells": {"Ga 4s": {"electrons_per_atom": 1.1, "centre_eV": -5.93, "lower_mark_eV": -12.3, "upper_mark_eV": -1.5}, "Ga 4p": {"electrons_per_atom": 1.7, "centre_eV": null, "lower_mark_eV": null, "upper_mark_eV": -0.6}, "Br 4p": {"electrons_per_atom": 5.4, "centre_eV": -1.9, "lower_mark_eV": -3.7, "upper_mark_eV": -0.7}}, "shares_within_0.3_eV_of_the_valence_band_top_percent": {"Br 4p": 69, "Ga 4p": 19, "Ga 4s": 10, "the rest": 3}, "shares_within_0.3_eV_of_the_conduction_band_bottom_percent": {"Ga 4s": 46, "Br 4p": 35, "Ga 4p": 8, "the rest": 11}, "shares_of_the_highest_filled_state_percent": {"Br 4p": 70, "Ga 4p": 19, "Ga 4s": 9, "the rest": 2}, "shares_of_the_lowest_empty_state_percent": {"Ga 4s": 47, "Br 4p": 34, "Ga 4p": 4, "the rest": 15}}, "structure": {"cell": {"a": 6.504, "b": 10.339, "c": 7.876, "beta": 92.88}, "sites": [["Li", "2a", 0, 0, 0], ["Li", "2d", 0.5, 0, 0.5], ["Ga", "2e", 0.0242, 0.25, 0.539], ["Ga", "2e", 0.1361, 0.25, 0.254], ["Br", "2e", 0.6597, 0.25, 0.5697], ["Br", "2e", 0.8625, 0.25, 0.0388], ["Br", "4f", 0.1695, 0.0669, 0.6917], ["Br", "4f", 0.3425, 0.069, 0.1802]], "relaxed_in": "r²SCAN+rVV10", "starting_structure": "a calculated one from the Materials Project"}, "ground_state": {"method": "r²SCAN+rVV10", "program": "our DFT code", "energy_above_hull_meV_per_atom": 0, "magnetic_order": "none"}, "notes_on_the_results": {"notes": ["Part of Ga 4p lies far down, among the s bands, which pull its lower mark down to −14.4 eV, and can pull its centre too, which comes out at −4.86 eV, so neither is given as a value."]}, "run_times": {"this_property": ["Our DFT code, r²SCAN+rVV10 single point with density of states (20 atoms, 48 k-points, 378-point k-mesh for the density of states): 51 s on 16 vCPUs (AMD EPYC)."]}}